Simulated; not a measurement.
{"material": "amorphous Al₄₇Hf₃₉Si₁₄ oxide", "nominal_atomic_percent": {"Al": 17.0, "Hf": 14.1, "O": 63.83, "Si": 5.06}, "how_its_cells_were_made": "The learned potential PET-MAD-S 1.6 cooled 6 melts of about 100 atoms (starting temperature 3900 to 4500 K) at 86 to 98 K/ps, with its pressure corrected to DFT's, to 45% of their starting temperature, and then to 300 K in a few ps. VASP, in r²SCAN+rVV10 without spin, then relaxed each glass's atoms and volume at 0 K. Springs kept the hot anions from pairing. So fast a quench leaves more disorder than a real glass has, and the composition may really crystallise or unmix.", "cell": "Number 2 of 6. One cell's values scatter about the glass's.", "atoms_in_the_cell": {"Al": 18, "Hf": 14, "O": 65, "Si": 5}, "structure": {"method": "A learned potential's quench, last relaxed in r²SCAN+rVV10 by our DFT code.", "cubic_cell_side_angstrom": 10.449, "positions_angstrom": {"Al": [[3.86, 4.46, 4.13], [6.24, 1.86, 9.09], [4.77, 2.47, 1.39], [8.2, 10.41, 3.38], [7.63, 6.23, 9.47], [2.43, 8.88, 1.91], [4.58, 10.32, 9.69], [1.49, 5.44, 9.66], [2.16, 0.18, 3.75], [2.48, 3.91, 1.66], [7.99, 7.75, 1.52], [9.31, 3.96, 0.57], [3.02, 1.99, 5.87], [10.11, 6.89, 7.45], [0.74, 1.23, 0.94], [9.64, 4.39, 7.94], [1.22, 3.07, 3.72], [6.42, 5.02, 1.72]], "Hf": [[2.42, 5.35, 6.69], [5.32, 9.58, 2.6], [10.37, 8.37, 10.08], [7.64, 6.76, 4.36], [4.41, 4.72, 9.3], [5.84, 0.07, 6.3], [10.35, 8.57, 4.56], [5.08, 7.31, 7.21], [5.98, 2.18, 3.94], [2.31, 9.02, 6.83], [9.0, 1.7, 6.01], [4.56, 7.52, 0.16], [6.51, 4.21, 6.51], [0.51, 6.21, 2.56]], "O": [[1.43, 0.04, 2.15], [4.56, 5.19, 7.22], [9.73, 6.56, 4.12], [8.07, 0.08, 6.81], [9.87, 10.32, 0.26], [0.7, 7.75, 6.26], [10.15, 3.17, 4.63], [8.57, 8.12, 5.7], [6.85, 2.05, 5.95], [3.01, 7.19, 7.25], [6.52, 6.24, 6.02], [9.83, 7.25, 1.31], [4.31, 9.15, 6.28], [2.56, 1.09, 7.31], [6.27, 3.29, 2.03], [5.38, 0.63, 8.16], [1.28, 2.61, 1.98], [5.3, 5.59, 0.53], [8.18, 7.73, 10.18], [0.6, 6.8, 8.97], [3.2, 6.28, 9.81], [9.48, 4.35, 2.37], [9.34, 8.48, 8.06], [8.4, 8.62, 3.12], [3.46, 9.57, 3.35], [5.66, 7.88, 3.97], [4.02, 9.58, 0.81], [1.44, 5.19, 0.96], [6.62, 8.69, 7.24], [8.09, 2.21, 3.71], [3.54, 6.23, 4.75], [1.27, 7.95, 3.14], [1.2, 9.73, 8.37], [7.76, 1.23, 9.57], [6.59, 0.01, 4.19], [4.47, 8.71, 8.95], [1.67, 8.34, 0.45], [5.04, 1.1, 2.5], [3.65, 3.5, 0.36], [9.47, 2.19, 0.84], [7.81, 4.84, 0.19], [5.32, 3.79, 4.98], [5.93, 6.53, 8.91], [2.42, 4.43, 8.46], [8.62, 5.89, 8.02], [1.94, 1.71, 4.5], [6.23, 8.35, 1.27], [9.53, 0.13, 4.52], [7.46, 6.28, 2.4], [2.85, 3.73, 5.58], [0.0, 1.55, 7.4], [4.5, 1.27, 5.3], [5.98, 3.47, 8.46], [3.72, 7.42, 2.17], [8.5, 3.42, 7.05], [0.37, 5.22, 6.89], [7.87, 4.64, 4.57], [5.14, 1.44, 10.4], [7.73, 0.33, 1.71], [10.31, 4.26, 9.57], [1.47, 1.46, 9.79], [1.54, 9.73, 5.13], [3.76, 3.22, 2.83], [1.87, 4.7, 3.37], [5.12, 5.44, 3.09]], "Si": [[8.2, 8.94, 7.07], [8.86, 3.67, 3.73], [1.23, 0.94, 8.3], [4.46, 6.85, 3.53], [8.57, 0.87, 0.44]]}}, "density": {"method": "The volume that VASP's r²SCAN+rVV10 gave after the learned potential's quench.", "known_error": "It was 4% from the measured density (root mean square) in 45 oxide glasses and dense films.", "g_per_cm3": 6.06}, "thermal_conductivity": {"method": "Calculated by the harmonic theory of Allen and Feldman, in r²SCAN+rVV10 without spin, by our plane-wave PAW DFT code. That relaxed the cell's atoms again at its volume, to 0.003 eV/Å, and found its force constants by perturbation theory, at 500 eV and Γ. They were interpolated to 4×4×4 wavevectors, with the long-ranged forces of the Born charges. A mode's diffusivity sums its couplings to the others by the heat flux, and we gave that sum's delta function a Gaussian's standard deviation of 1.4 meV, which is four spacings of the lower half of the modes. The modes have Bose–Einstein statistics, and the structure is frozen at every temperature. Anharmonicity, the long free paths of sound waves, any electrons' heat and a film's interfaces are left out.", "known_error": "It usually reads low, and it failed its check on films. For about 55 bulk oxide glasses at room temperature, it gave a median 0.8 of the measured value, and 0.65 to 1.1 for eight in ten. About a quarter of those were measured as diffusivities, which we multiplied by our own heat capacities. For 19 oxide and nitride films the median was 0.8 too, but that range was 0.5 to 1.6, and it predicted the changes between one laboratory's films no better than assuming none. In–Zn and In–Ga–Zn oxides read 0.45 to 0.75, and no oxide of Hf or Zr could be checked. Other temperatures are nearly unchecked, and the cold values can be much lower still, as Si₃N₄'s was at 100 K.", "at_300_k_w_per_m_k": 0.902, "along_x_y_and_z_at_300_k_w_per_m_k": [0.901, 0.942, 0.862], "by_temperature_w_per_m_k": {"100 K": 0.365, "150 K": 0.555, "200 K": 0.706, "250 K": 0.818, "300 K": 0.902, "400 K": 1.01, "500 K": 1.07, "600 K": 1.11}}, "dielectric_response": {"method": "Perturbation theory in r²SCAN+rVV10 by our DFT code, on a shifted 2×2×2 mesh, with the ions' part from the harmonic modes at Γ. One soft mode can dominate that part in a cell.", "known_error": "These weren't themselves checked against measurements. In 356 oxide cells both constants were a median 2% above those of a method in VASP, whose static constant erred by about 25% against measured oxides. That one was 1.6 to 1.8 times too high for five of nine films with much La or Zr, and only 0.4 to 0.6 of the four highest measured constants, those of Nb₂O₅, SrTa₂O₆, LaLuO₃ and a bismuth borate.", "electronic_dielectric_constant": 3.48, "static_dielectric_constant": 12.2, "mean_born_charges_e": {"Al": 2.95, "Hf": 4.71, "O": -2.09, "Si": 3.35}}, "run_times": ["r²SCAN+rVV10 relaxation, perturbation theory with a field and Allen–Feldman sums in our DFT code (102 atoms): 567 s on 16 vCPUs (AMD EPYC)."]}